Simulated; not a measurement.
{"formula": "ZrCu3Ga", "space_group": "P2_1/m", "property": "relaxed structure and formation energy", "method": {"name": "r²SCAN", "program": "dft", "known_error": "On alloys and other crystals with few anions or none in our tests, it missed measured formation enthalpies by 0.05 eV per atom and volumes by 1.5% on average. Its competing phases and elements may have used any of our builds. Put on one zero, their energies agreed within 0.13 meV per atom in nine of ten, but about one magnetic run in fifty ended in another state."}, "notes": ["A learned potential took the relaxation's first steps, and DFT finished it. No distortion of lower symmetry was looked for, except any that an order of spins or orbitals brings, so the crystal may be unstable against one.", "The hull is built from a list of measured and predicted phases of these elements, in the same method. Most of those were relaxed by a learned potential and then loosely by DFT, which in a few left the potential's cell as it was.", "In our tests the cohesive energies of 22 transition metals missed by 0.4 eV per atom on average, and a compound carries its elements' errors in proportion.", "The states at the Fermi level are averaged over about 0.1 eV.", "A label such as Cu1 counts that element's sites, in the structure's order.", "The formation energy is relative to ω-Zr (lower in r²SCAN than its usual form), fcc Cu and α-Ga.", "Our list of phases has no other structure of this formula, so none was compared."], "structure": {"cell": {"a": 5.707, "b": 4.077, "c": 6.609, "beta": 110.54}, "sites": [["Zr", "2e", 0.1697, 0.25, 0.1973], ["Cu", "2e", 0.1651, 0.25, 0.7758], ["Cu", "2e", 0.4992, 0.25, 0.6239], ["Cu", "2e", 0.636, 0.25, 0.021], ["Ga", "2e", 0.7937, 0.25, 0.4333]], "relaxed_in": "r²SCAN", "before_relaxation": {"source": "a calculated one from the Alexandria database", "space_group": "P2_1/m", "cell": {"a": 5.774, "b": 4.115, "c": 6.689, "beta": 110.73}, "sites": [["Zr", "2e", 0.1676, 0.25, 0.1954], ["Cu", "2e", 0.1641, 0.25, 0.7768], ["Cu", "2e", 0.4977, 0.25, 0.6217], ["Cu", "2e", 0.6377, 0.25, 0.0187], ["Ga", "2e", 0.7938, 0.25, 0.4325]]}}, "values": {"formation_energy_eV_per_atom": -0.217, "energy_above_hull_meV_per_atom": 97, "cohesive_energy_eV_per_atom": 4.26, "band_gap_eV": 0.0, "states_at_fermi_level_per_eV_per_atom": 0.48, "unenhanced_sommerfeld_coefficient_mJ_per_K2_per_mol_of_atoms": 1.13, "density_g_per_cm3": 8.11, "volume_Å3_per_atom": 14.4, "magnetic_order": "none", "dimensions_of_bonding": 3, "is_polar": false, "nearest_neighbours_Å": {"Cu–Ga": 2.43, "Cu–Cu": 2.45, "Zr–Cu": 2.75}, "neighbours": {"Zr": "10 Cu at 2.75 to 3.26 Å, 4 Ga (1 at 3.06, 2 at 3.13 and 1 at 3.35 Å) and 2 Zr at 3.34 Å", "Cu1": "4 Cu (1 at 2.45, 2 at 2.49 and 1 at 2.61 Å), 3 Ga (1 at 2.50 and 2 at 2.52 Å) and 3 Zr (1 at 2.78 and 2 at 2.84 Å)", "Cu2": "3 Ga (1 at 2.43 and 2 at 2.58 Å), 4 Cu (1 at 2.45, 1 at 2.46 and 2 at 2.62 Å) and 3 Zr (2 at 2.75 and 1 at 2.79 Å)", "Cu3": "6 Cu at 2.46 to 2.61 Å, 1 Ga at 2.55 Å and 4 Zr (1 at 2.85, 2 at 2.93 and 1 at 3.26 Å)", "Ga": "7 Cu at 2.43 to 2.58 Å, 2 Ga at 3.00 Å and 3 Zr (1 at 3.06 and 2 at 3.13 Å)"}, "lowest_mixture_of_other_formulas": [{"formula": "Zr6Cu16Ga7", "space_group": "Fm-3m", "share_of_atoms": 0.829, "formation_energy_eV_per_atom": -0.352, "structure_is_by_analogy": true}, {"formula": "Zr14Cu51", "space_group": "P-6", "share_of_atoms": 0.133, "formation_energy_eV_per_atom": -0.176, "structure_is_from": "the Materials Project"}, {"formula": "Cu", "share_of_atoms": 0.039}], "energy_above_that_mixture_meV_per_atom": 97}, "notes_on_the_results": {"notes": ["No lower state came from starting with parallel or opposed spins."]}, "run_times": {"relaxation_and_ground_state": ["The learned potential PET-MAD, first guess at the structure, which DFT may not use (10 atoms): 11 s on 4 vCPUs (AMD EPYC).", "r²SCAN single point, 5 runs (10 atoms): from 17 s (240 k-points, light settings) to 35 s (72 k-points, spin-polarised) on 4 vCPUs (Intel Xeon), summing to 1.9 min.", "r²SCAN single point, 9 runs: from 8 s (10 atoms, 240 k-points, spin-polarised, light settings) to 45 s (20 atoms, 120 k-points, spin-polarised, light settings) on 16 vCPUs, summing to 3.6 min.", "r²SCAN relaxation (10 atoms, 270 k-points, 6 steps): 27 s on 16 vCPUs (Intel Xeon).", "r²SCAN single point with band energies (10 atoms, 300 k-points, bands at 420 k-points): 27 s on 16 vCPUs (Intel Xeon).", "Together these used 80 vCPU-minutes."]}}